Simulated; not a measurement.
{"formula": "Ba3MnGe2O8", "space_group": "P-3m1", "property": "magnetocrystalline anisotropy and orbital moments", "method": {"name": "r²SCAN with spin–orbit coupling, in the projected form, by second variation", "program": "dft", "known_error": "On insulators with first-row d³ or high-spin d⁵ ions in our tests, it missed the measured anisotropy by up to 0.35 meV per magnetic atom. On eight of those in the DFT code, second variation missed by up to 0.13 meV, which was half of that crystal's measured value, and gave the wrong sign for one with a tiny anisotropy. r²SCAN has no unique form for spins that can tilt. On 60 random magnets with small cells, in the DFT code but with older PAW data and coarser k-meshes, the spin–orbit part in its multicollinear form, which we trust less, differed from the projected form's by a median of 21%, and had the other sign for 6. In the projected form, second variation came within 10% of self-consistent runs for 56 of the 58 of those that had both."}, "notes": ["These values belong to the calculated collinear order, which may well not be the real one, and another order would have others.", "Spin–orbit coupling is added to the collinear state by second variation. In r²SCAN the spin moments within atomic spheres are Mn ±4.24 μB. This calculation leaves out the U, so its moments and gap differ from the ground state's. Without spin–orbit coupling, and on a rough k-mesh, the gap is about 3.0 eV.", "The anisotropy is for 0 K, and includes the dipolar energy.", "The remaining notes are on the crystal's structure and ground state.", "In our tests on oxides of divalent Mn or Ni, the gap in r²SCAN with a U was mostly too narrow, by up to 1.8 eV.", "r²SCAN+U can choose the wrong magnetic order, or give one to a crystal that really has none."], "caution": "Some of these results are doubtful; see the notes after them.", "values": {"anisotropy_constant_MJ_per_m3": 0.0062, "anisotropy_energy_meV_per_magnetic_atom": 0.0083, "easy_axis": "a", "hard_axis": "[0.50 1 0.05]", "direction_is_clear_of_the_known_error": false}, "structure": {"cell": {"a": 5.784, "c": 7.429}, "sites": [["Ba", "1a", 0, 0, 0], ["Ba", "2d", "1/3", "2/3", 0.3419], ["Mn", "1b", 0, 0, 0.5], ["Ge", "2d", "1/3", "2/3", 0.779], ["O", "2d", "1/3", "2/3", 0.0103], ["O", "6i", 0.1707, 0.8293, 0.6846]], "relaxed_in": "r²SCAN+U (U = 1.7 eV on Mn)", "starting_structure": "a calculated one from the Alexandria database"}, "ground_state": {"method": "r²SCAN+U", "program": "dft", "energy_above_hull_meV_per_atom": 4, "magnetic_order": "antiferromagnetic"}, "notes_on_the_results": {"notes": ["In the calculated order, spins are opposed in 2/3 of the Mn–Mn pairs at 5.78 Å and in all at 7.43 Å. The real crystal's pattern can be another.", "The easiest direction comes out as a. Spins along [−0.06 −0.12 1] cost 0.0083 meV per magnetic atom more, and along [0.50 1 0.05], the hardest, 0.0318. The barrier between the first two is K = 0.0062 MJ/m³. K is less than semilocal functionals usually miss by in an insulator, so which direction is easier isn't settled. The order has less symmetry than the crystal, and this is for the domain whose spins are reversed by the shortest step along [110] and kept by that along a.", "In meV per magnetic atom, the energy along [−0.06 −0.12 1] less that along a is made of −0.0002 from spin–orbit coupling in second variation and +0.0085 from the dipolar fields between the atoms (without a sample's shape). Half the change in each element's spin–orbit energy is Ba −0.0028, Mn −0.0050, Ge +0.0049, O +0.0024. That splits what two elements cause together equally between them, and would add up to the first part if second order were exact.", "Orbital moments projected on orthogonalised (Löwdin) atomic orbitals are all under 0.002 μB.", "The elements' parts nearly cancel, so second variation may be far off a self-consistent result.", "The dipolar part is summed over the spin density of the run without spin–orbit coupling. It leaves out each atom's field on itself, taking an atom to be all the points that lie nearest to it. With touching spheres as the atoms, it would be +0.0139 meV per magnetic atom, in place of +0.0085.", "In its projected form, r²SCAN sees the spin density only along the direction that is being tested, so a tilt of the spins away from that direction has no exchange field.", "The finest k-mesh has 240 points, with a smearing of 0.05 eV. The directions are compared by their free energies at that smearing. The PAW data and the cutoff, of 594 eV, are the defaults of the DFT code."]}, "run_times": {"this_property": ["r²SCAN single point (28 atoms, 30 k-points, spin-polarised): 19 s on 8 vCPUs (Intel Xeon).", "NumPy and SciPy, dipolar sum over the spin density: 16 s on 8 vCPUs (Intel Xeon).", "r²SCAN single point with force-theorem magnetic anisotropy, continued from the converged state, 2 runs (28 atoms, 30 k-points, spin-polarised): 63 s and 3.2 min (240-point k-mesh for the non-self-consistent bands) on 8 vCPUs (Intel Xeon).", "Together these used 39 vCPU-minutes."]}}